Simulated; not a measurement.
{"formula": "Ba5SrBi4", "space_group": "C2/m", "property": "electric field gradients and quadrupole couplings", "method": {"name": "r²SCAN+rVV10", "program": "dft", "known_error": "In our tests on 74 crystals, 83 quadrupole couplings of various elements lay typically 10% from the measured ones, and within 25% four times in five, though small ones can be far off."}, "notes": ["The gradients are for atoms at rest. Vzz is the tensor's principal value of largest size. A coupling is the size of eQVzz/h, for the isotope's tabulated quadrupole moment Q (Stone, IAEA, INDC(NDS)-0833, 2021, and for Bi arXiv:2503.19488). A site's number counts its element's sites in the structure's order. The gradients are calculated with harder PAW data than usual, which can change the gradients at elements other than Bi by about a tenth.", "Spin–orbit coupling is left out, which can move the gradients at and beside Bi. In our tests it moved some heavy elements' by next to nothing, and Bi's in Bi₂Se₃ by over half."], "caution": "Some of these results are doubtful; see the notes after them.", "structure": {"cell": {"a": 18.2, "b": 5.764, "c": 8.634, "beta": 89.9}, "sites": [["Ba", "2a", 0, 0, 0], ["Ba", "4i", 0.3411, 0, 0.9857], ["Ba", "4i", 0.3414, 0, 0.5179], ["Sr", "2c", 0, 0, 0.5], ["Bi", "4i", 0.1852, 0, 0.2498], ["Bi", "4i", 0.485, 0, 0.2549]], "relaxed_in": "r²SCAN+rVV10", "starting_structure": "a calculated one from the Alexandria database"}, "values": {"sites": {"Ba1": {"Vzz_1e21_V_per_m2": 11.6, "asymmetry": 0.3, "isotope": "137Ba", "quadrupole_coupling_size_MHz": 66.2, "highest_NQR_line_MHz": 33.6}, "Ba2": {"Vzz_1e21_V_per_m2": 4.19, "asymmetry": 0.31, "isotope": "137Ba", "quadrupole_coupling_size_MHz": 23.9, "highest_NQR_line_MHz": 12.1}, "Ba3": {"Vzz_1e21_V_per_m2": 3.31, "asymmetry": 0.11, "isotope": "137Ba", "quadrupole_coupling_size_MHz": 18.9, "highest_NQR_line_MHz": 9.45}, "Sr": {"Vzz_1e21_V_per_m2": 6.56, "asymmetry": 0.58, "isotope": "87Sr", "quadrupole_coupling_size_MHz": 48.4, "highest_NQR_line_MHz": 7.84}, "Bi1": {"Vzz_1e21_V_per_m2": -17.5, "asymmetry": 0.32, "Vzz_axis": "along b", "isotope": "209Bi", "quadrupole_coupling_size_MHz": 179, "highest_NQR_line_MHz": 29.6}, "Bi2": {"Vzz_1e21_V_per_m2": 20.6, "asymmetry": 0.84, "Vzz_axis": "along b", "isotope": "209Bi", "quadrupole_coupling_size_MHz": 210, "highest_NQR_line_MHz": 33.0}}}, "ground_state": {"method": "r²SCAN+rVV10", "program": "dft", "energy_above_hull_meV_per_atom": 75, "magnetic_order": "none"}, "notes_on_the_results": {"notes": ["By Löwdin's projections, Bi1's p orbital along the axis of Vzz holds 1.34 electrons, and the two across it 1.33 each on average; Bi2's p orbital along the axis of Vzz holds 1.31 electrons, and the two across it 1.31 each on average. These counts move charge from anions to cations, so they compare only between sites with like neighbours, and to about 0.03 electron. In our tests an imbalance of under 0.2 electron followed the gradient poorly.", "At Ba1, Ba2, Ba3 and Sr, a coarser mesh of k-points may change the gradient by up to a quarter, or by 0.04 × 10²¹ V/m² where it is small.", "Where the asymmetry is near 1, Vzz's sign and axis say little.", "The remaining notes are on the crystal's structure and ground state.", "The ground state's bands, in r²SCAN+rVV10, touch or overlap only slightly, and that functional can close a real gap.", "Spin–orbit coupling takes the ground state's density of states at the Fermi level from 0.07 to 0.09 per eV per atom."]}, "run_times": {"this_property": ["r²SCAN+rVV10 single point with electric field gradients, 2 runs (10 atoms, 800 eV cutoff): 83 s (432 k-points) and 2.3 min (900 k-points) on 16 vCPUs (AMD EPYC).", "r²SCAN+rVV10 single point (10 atoms, 192 k-points): 20 s on 16 vCPUs (AMD EPYC).", "Together these used 64 vCPU-minutes."]}}